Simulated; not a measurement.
{"material": "amorphous Ge₇Te₅₄S₃₉", "nominal_atomic_percent": {"Ge": 7.0, "S": 39.0, "Te": 54.0}, "how_its_cells_were_made": "A learned potential (a NEP) cooled 6 melts of about 100 atoms (starting temperature 1200 K) at 0.7 K/ps, under 0.3 GPa, and another, PET-MAD, annealed them. VASP, in r²SCAN+rVV10 without spin, then relaxed each glass's atoms and volume at 0 K. The melts were cooled under a load, which was chosen to bring six trial glasses near their measured densities. So fast a quench leaves more disorder than a real glass has, and the composition may really crystallise or unmix.", "cell": "Number 1 of 6. One cell's values scatter about the glass's.", "atoms_in_the_cell": {"Ge": 7, "S": 39, "Te": 54}, "structure": {"method": "A learned potential's quench, last relaxed in r²SCAN+rVV10 by our DFT code.", "cubic_cell_side_angstrom": 14.758, "positions_angstrom": {"Ge": [[11.9, 12.46, 8.97], [11.31, 12.69, 2.57], [10.17, 11.82, 11.99], [6.77, 13.03, 12.08], [10.61, 13.41, 5.94], [14.05, 13.48, 6.65], [9.31, 0.38, 3.38]], "S": [[13.08, 11.86, 1.58], [12.34, 14.44, 9.87], [2.32, 11.46, 2.26], [5.43, 11.35, 12.29], [14.67, 8.05, 14.46], [11.45, 0.15, 2.84], [13.56, 11.61, 7.75], [13.97, 2.63, 13.24], [5.41, 12.28, 4.5], [8.66, 2.48, 3.17], [9.51, 10.05, 13.15], [5.06, 1.69, 3.48], [7.57, 14.26, 13.78], [0.05, 5.41, 2.21], [9.97, 12.46, 7.83], [11.61, 10.92, 10.52], [0.23, 14.75, 3.95], [12.28, 0.06, 6.42], [8.89, 0.0, 5.56], [14.65, 12.82, 4.59], [13.65, 9.23, 4.27], [8.18, 13.39, 2.49], [2.55, 10.17, 3.86], [11.15, 13.45, 13.18], [0.05, 8.55, 8.23], [9.53, 12.52, 1.21], [4.61, 13.92, 7.64], [3.73, 6.64, 2.44], [8.54, 12.72, 10.75], [10.94, 11.72, 4.55], [5.45, 14.32, 10.75], [8.3, 9.87, 2.81], [0.87, 14.64, 7.64], [5.96, 14.59, 0.24], [13.15, 7.37, 8.35], [2.49, 11.86, 9.88], [3.67, 10.37, 7.25], [2.17, 0.45, 4.41], [3.92, 8.24, 12.54]], "Te": [[9.34, 6.15, 3.05], [1.64, 14.1, 10.57], [10.33, 4.37, 10.09], [8.53, 8.89, 8.61], [3.24, 6.48, 6.85], [4.84, 12.28, 9.5], [6.89, 5.54, 11.84], [8.66, 8.44, 4.73], [4.49, 1.53, 13.96], [5.27, 9.08, 6.05], [13.24, 5.47, 11.97], [0.58, 5.38, 6.19], [0.75, 2.07, 0.33], [12.99, 3.22, 8.32], [7.69, 5.46, 7.46], [6.9, 2.84, 7.06], [0.39, 2.18, 11.15], [8.38, 1.31, 8.82], [12.47, 7.85, 10.81], [5.14, 5.75, 9.51], [6.04, 9.65, 2.13], [1.91, 7.26, 9.17], [2.72, 13.54, 13.12], [5.56, 3.97, 0.23], [3.61, 12.54, 5.84], [4.1, 3.46, 4.85], [2.66, 3.74, 11.69], [9.95, 2.66, 12.18], [9.4, 3.05, 0.89], [10.33, 5.74, 6.27], [6.21, 8.39, 12.52], [3.16, 10.26, 0.29], [0.75, 10.19, 13.74], [13.25, 13.71, 11.98], [12.01, 3.67, 1.31], [9.53, 6.8, 11.15], [0.89, 6.48, 12.81], [7.48, 10.69, 6.66], [1.03, 8.31, 3.62], [0.69, 14.07, 0.14], [4.34, 2.96, 9.57], [0.64, 2.47, 7.14], [3.27, 0.74, 2.16], [9.14, 7.26, 0.5], [12.23, 6.16, 2.66], [5.37, 5.71, 4.1], [11.2, 3.14, 6.21], [6.39, 7.2, 0.66], [11.76, 9.14, 13.65], [7.29, 2.25, 11.18], [0.2, 3.83, 4.0], [5.98, 8.73, 9.64], [3.0, 4.78, 1.12], [12.55, 9.51, 2.05]]}}, "density": {"method": "The volume that VASP's r²SCAN+rVV10 gave after the learned potential's quench.", "known_error": "It was about 4% under the measured density in 32 chalcogenide glasses and films.", "g_per_cm3": 4.47}, "thermal_conductivity": {"method": "Calculated by the harmonic theory of Allen and Feldman, in r²SCAN+rVV10 without spin, by our plane-wave PAW DFT code. That relaxed the cell's atoms again at its volume, to 0.003 eV/Å, and found its force constants by perturbation theory, at 300 eV and Γ. They were interpolated to 4×4×4 wavevectors, with the long-ranged forces of the Born charges. A mode's diffusivity sums its couplings to the others by the heat flux, and we gave that sum's delta function a Gaussian's standard deviation of 0.38 meV, which is four spacings of the lower half of the modes. The modes have Bose–Einstein statistics, and the structure is frozen at every temperature. Anharmonicity, the long free paths of sound waves, any electrons' heat and a film's interfaces are left out.", "known_error": "It usually reads low, and it failed its check on changes. For about 35 chalcogenide glasses and films at room temperature, it gave a median of about 0.75 of the measured value, and 0.6 to 1.15 for eight in ten. Most bulk selenides read about 0.7, as did Ge₂Sb₂Te₅, the best-measured film, while one laboratory's films and two Te-rich glasses mostly read high. It followed the changes among bulk Ge–Ga–Se glasses, but among like tellurides it did worse than assuming none. Other temperatures are unchecked, and many such glasses soften or crystallise below 600 K.", "cautions": ["Some of these results are doubtful; see the notes after them."], "at_300_k_w_per_m_k": 0.13, "along_x_y_and_z_at_300_k_w_per_m_k": [0.129, 0.115, 0.147], "by_temperature_w_per_m_k": {"100 K": 0.12, "150 K": 0.126, "200 K": 0.128, "250 K": 0.129, "300 K": 0.13, "400 K": 0.131, "500 K": 0.131, "600 K": 0.131}, "notes_on_the_results": {"cautions": ["In this cell, some interpolated modes away from Γ are imaginary, and are left out."]}}, "dielectric_response": {"method": "Perturbation theory in r²SCAN+rVV10 by our DFT code, on one shifted k-point, with the ions' part from the harmonic modes at Γ. One soft mode can dominate that part in a cell.", "known_error": "These weren't checked against measurements, and defect levels in a quenched cell's gap can inflate them. In 99 chalcogenide cells the electronic constant was a median 6% above that of a method in VASP, and the static one 9%. In this cell, the program warned that the k-points may be too few for this response.", "electronic_dielectric_constant": 11.2, "static_dielectric_constant": 22.3, "mean_born_charges_e": {"Ge": 3.02, "S": -1.39, "Te": 0.61}}, "run_times": ["r²SCAN+rVV10 relaxation, perturbation theory with a field and Allen–Feldman sums in our DFT code (100 atoms): 979 s on 16 vCPUs (AMD EPYC)."]}